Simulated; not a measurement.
{"formula": "Ba2Zn2Ga", "space_group": "C2/m", "property": "relaxed structure and formation energy", "method": {"name": "r²SCAN", "program": "dft", "known_error": "On alloys and other crystals with few anions or none in our tests, it missed measured formation enthalpies by 0.05 eV per atom and volumes by 1.5% on average. Its competing phases and elements may have used any of our builds. Put on one zero, their energies agreed within 0.13 meV per atom in nine of ten, but about one magnetic run in fifty ended in another state."}, "notes": ["The hull is built from a list of measured and predicted phases of these elements, in the same method. Most of those were relaxed by a learned potential and then loosely by DFT, which in a few left the potential's cell as it was.", "The states at the Fermi level are averaged over about 0.1 eV.", "A label such as Ba1 counts that element's sites, in the structure's order.", "The formation energy is relative to bcc Ba, hcp Zn and α-Ga.", "Our list of phases has no other structure of this formula, so none was compared."], "caution": "Some of these results are doubtful; see the notes after them.", "values": {"formation_energy_eV_per_atom": -0.285, "energy_above_hull_meV_per_atom": 49, "cohesive_energy_eV_per_atom": 2.26, "band_gap_eV": 0.0, "states_at_fermi_level_per_eV_per_atom": 0.76, "unenhanced_sommerfeld_coefficient_mJ_per_K2_per_mol_of_atoms": 1.79, "density_g_per_cm3": 5.36, "volume_Å3_per_atom": 29.43, "magnetic_order": "ferromagnetic", "kind_of_order_is_decided_in_this_method": false, "net_moment_μB_per_formula_unit": 0.44, "dimensions_of_bonding": 3, "is_polar": false, "nearest_neighbours_Å": {"Zn–Zn": 2.51, "Zn–Ga": 2.56, "Ba–Zn": 3.27}, "neighbours": {"Ba1": "6 Zn (2 at 3.36, 2 at 3.45 and 2 at 3.73 Å), 2 Ga at 3.72 Å and 6 Ba at 3.92 to 4.29 Å", "Ba2": "7 Zn (3 at 3.27 to 3.34 and 4 at 3.75 to 3.78 Å), 4 Ga (3 at 3.34 and 1 at 3.47 Å) and 3 Ba (2 at 3.92 and 1 at 4.04 Å)", "Zn1": "1 Zn at 2.78 Å, 3 Ga (1 at 2.82 and 2 at 2.93 Å) and 6 Ba at 3.27 to 3.78 Å", "Zn2": "1 Zn at 2.51 Å, 1 Ga at 2.56 Å (Zn–Zn–Ga 140°) and 7 Ba at 3.36 to 3.75 Å", "Ga": "4 Zn (1 at 2.56, 1 at 2.82 and 2 at 2.93 Å) and 6 Ba (3 at 3.34, 1 at 3.47 and 2 at 3.72 Å)"}, "lowest_mixture_of_other_formulas": [{"formula": "Ba8Ga7", "space_group": "P2_13", "share_of_atoms": 0.429, "formation_energy_eV_per_atom": -0.468, "structure_is_from": "the Materials Project"}, {"formula": "Ba2Zn3", "space_group": "Immm", "share_of_atoms": 0.327, "formation_energy_eV_per_atom": -0.215, "structure_is_from": "Alexandria"}, {"formula": "BaZn5", "space_group": "Cmcm", "share_of_atoms": 0.245, "formation_energy_eV_per_atom": -0.26, "structure_is_from": "the Materials Project"}], "energy_above_that_mixture_meV_per_atom": 49}, "structure": {"cell": {"a": 11.268, "b": 5.09, "c": 11.416, "beta": 115.96}, "sites": [["Ba", "4i", 0.0929, 0, 0.3729], ["Ba", "4i", 0.3233, 0, 0.8415], ["Zn", "4i", 0.0996, 0, 0.9592], ["Zn", "4i", 0.4059, 0, 0.388], ["Ga", "4i", 0.3648, 0, 0.1493]], "relaxed_in": "r²SCAN", "before_relaxation": {"source": "a calculated one from the Alexandria database", "space_group": "C2/m", "cell": {"a": 11.68, "b": 4.963, "c": 11.92, "beta": 118.54}, "sites": [["Ba", "4i", 0.0944, 0, 0.3812], ["Ba", "4i", 0.3201, 0, 0.8424], ["Zn", "4i", 0.0932, 0, 0.9466], ["Zn", "4i", 0.3993, 0, 0.3854], ["Ga", "4i", 0.3741, 0, 0.1495]]}}, "notes_on_the_results": {"notes": ["DFT reaches this structure both by itself and after a learned potential has taken the relaxation's first steps. No distortion of lower symmetry was looked for, except any that an order of spins or orbitals brings, so the crystal may be unstable against one.", "The magnetic order is undecided, since no order with opposed spins was tried. DFT often gives a metal weak moments that the real one lacks, so this one's may not be real."]}, "run_times": {"relaxation_and_ground_state": ["The learned potential PET-MAD, first guess at the structure, which DFT may not use (10 atoms): 13 s on 4 vCPUs (AMD EPYC).", "r²SCAN single point, 3 runs (10 atoms): from 15 s (135 k-points, light settings) to 39 s (40 k-points, spin-polarised) on 4 vCPUs, summing to 82 s.", "r²SCAN single point, 4 runs (10 atoms): from 11 s (135 k-points, spin-polarised, light settings) to 31 s (300 k-points, spin-polarised) on 16 vCPUs (AMD EPYC), summing to 66 s.", "r²SCAN relaxation, 3 runs (10 atoms): from 14 s (128 k-points, 5 steps) to 43 s (128 k-points, spin-polarised, 7 steps) on 16 vCPUs (AMD EPYC), summing to 83 s.", "r²SCAN single point with band energies (10 atoms, 300 k-points, bands at 272 k-points, spin-polarised): 61 s on 16 vCPUs (AMD EPYC).", "Together these used 62 vCPU-minutes."]}}